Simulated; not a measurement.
{"formula": "In2AlSb3", "space_group": "I-4m2", "property": "point defect", "of": {"defect": "interstitial Sb"}, "method": {"name": "HSE06 supercell at one k-point, with the atoms held where r²SCAN+rVV10 left them after a search in PBEsol, and corrected for its size", "program": "VASP 6.6.1, with our DFT code for the band gap and the permittivities, our DFT code for the step to the valence-band top, and pydefect 0.10.1 for the correction", "known_error": "This sort of defect wasn't checked systematically, but donors' levels deeper than 0.1 eV were 0.3 eV from measured ones on average, and anion vacancies' 0.5 eV; it binds localised holes less deeply than our study in r²SCAN, by up to 2 eV in the widest gaps. Any check of this hybrid's levels against measurement, here or in the notes, used r²SCAN's step from the supercell's highest filled level to the valence-band top. None was repeated with the hybrid's own step, which is used here. That step is calculated in our DFT code, and is taken to be the same in VASP."}, "notes": ["Charges from +3 to −3 were calculated, in a supercell of 54 atoms whose images lie 13.6 Å apart. There, at one mean-value k-point, away from Γ, VASP relaxed 23 defect structures with PBEsol, and then, with r²SCAN+rVV10, the best at each charge that the defect held. A relaxation stops, often at its first step in the second functional, once it is predicted to gain under 4 meV more in the first or 8 meV in the second, and that gain is counted. One that runs out of steps may have up to 50 meV left. The size correction (after Kumagai and Oba) uses a static permittivity of 14.4 to 14.7 by axis.", "Each charge's spin was chosen in PBEsol, at a k-point that splits degenerate levels, so a higher one may be the true one. Only its likeliest places were calculated, so a lower one may have been missed. Only the nearest neighbours are listed, so longer bonds may be left out.", "The remaining notes are on the crystal's structure and ground state.", "Without spin–orbit coupling, a narrow gap in r²SCAN+rVV10 of a compound of Sb, Te, Hg or Tl can be too wide as well as too narrow.", "With spin–orbit coupling a gap in r²SCAN+rVV10 is usually too narrow, so it needn't be nearer the real one than the gap without."], "caution": "Some of these results are doubtful; see the notes after them.", "values": {"host_band_gap_eV": 0.94, "stable_charges": [3, 1, 0, -1], "further_charges_may_be_stable": true, "transition_levels": [{"charges": "+3/+1", "above_valence_band_eV": 0.0, "below_conduction_band_eV": 0.93}, {"charges": "+1/0", "above_valence_band_eV": 0.29, "below_conduction_band_eV": 0.65}, {"charges": "0/-1", "above_valence_band_eV": 0.77, "below_conduction_band_eV": 0.17}]}, "structure": {"cell": {"a": 4.519, "c": 19.214}, "sites": [["In", "4e", 0, 0, 0.3365], ["Al", "2a", 0, 0, 0], ["Sb", "2c", 0, 0.5, 0.25], ["Sb", "4f", 0, 0.5, 0.5762]], "relaxed_in": "r²SCAN+rVV10", "starting_structure": "a calculated one, made by putting other elements into a structure from the Materials Project or the Crystallography Open Database and relaxing it with the learned potential PET-OMat"}, "ground_state": {"method": "r²SCAN+rVV10", "program": "our DFT code", "energy_above_hull_meV_per_atom": 8, "magnetic_order": "none"}, "notes_on_the_results": {"notes": ["VASP then ran HSE06 on six of the defect's structures and on the perfect cell, with the atoms held. Those are the states that were stable in r²SCAN or might become so, and the hybrid hasn't tested any other charge. The valence-band top is the perfect cell's highest level, moved by HSE06's own step from its k-point to the true top, and the gap of 0.9 eV is HSE06's by our DFT code. These values leave out spin–orbit coupling, which narrows the ground state's gap by 0.21 eV. The step from the perfect cell's highest filled level to the valence-band top is 0.21 eV, by two HSE06 runs in our DFT code on r²SCAN+rVV10's structures: the perfect supercell at its one k-point, and the crystal's own cell on a k-mesh. Having only one k-point shifts that level, usually downwards through the exact exchange, and counting the step from it cancels that error.", "As the Fermi level rises through the gap, the defect's charge goes from +3 to +1, then 0, then −1. (+3/+1) lies 0.00 eV above the valence-band top and 0.93 eV below the conduction-band bottom. It takes more than one electron at once, but there the charge +2 lies 0.02 eV higher, so near that a negative U isn't shown. (+1/0) lies 0.29 eV above the valence-band top and 0.65 eV below the conduction-band bottom. (0/−1) lies 0.77 eV above the valence-band top and 0.17 eV below the conduction-band bottom.", "Counting from the valence-band top, the study from r²SCAN+rVV10's energies, in the same gap, has (+2/+1) at 0.05 eV; (+1/0) unsettled at 0.19 eV; (0/−1) at 0.75 eV. That study's energy at a charge of 0 isn't plain r²SCAN's, whose self-interaction tends to spread a carrier. The trapped hole's energy is taken from its orbital, as calculated in the same structure without that carrier.", "At a charge of −1, it has 2 In at 2.68 to 2.95 Å, 1 Al at 2.71 Å and 2 Sb at 2.96 to 3.14 Å, and one Sb atom has moved 1.5 Å away from it. At a charge of 0, with one unpaired electron and 59% of the atoms' spin on two Sb, it has 2 In at 2.73 to 2.99 Å, 1 Al at 2.77 Å and 2 Sb at 2.88 to 3.19 Å, and one Sb atom has moved 1.5 Å away from it. At a charge of +1, it has 2 In at 2.69 to 3.19 Å and 2 Sb at 2.78 to 2.93 Å, and one In atom has moved 0.9 Å away from it. At a charge of +3, it has 4 In at 3.04 to 3.11 Å and 6 Sb at 3.19 to 3.33 Å.", "With self-interaction taken out, the study in r²SCAN traps a hole 0.75 eV from the valence-band top, at a charge of 0. Methods can differ by half an eV or more on such a carrier, even on one structure.", "That near the valence-band top, and at so high a charge, (+3/+1) may not lie in the gap at all, given the error of the correction for the cell's size. The search stops at a charge of +3, though the defect has more electrons to lose. So a level may be missing where the Fermi level is low."]}, "run_times": {"this_property": ["Our DFT code, r²SCAN single point, 2 runs (6 atoms): 7 s (75 k-points) and 12 s (243 k-points) on 4 vCPUs (AMD EPYC).", "Our DFT code, r²SCAN single point with band energies, 3 runs (6 atoms, 147 k-points): from 7 s (bands at 4 k-points) to 18 s (bands at 65 k-points) on 4 vCPUs (AMD EPYC), summing to 33 s.", "Our DFT code, HSE06 single point (6 atoms, 72 k-points): 26 s on 16 vCPUs (AMD EPYC).", "Our DFT code, r²SCAN DFPT Γ-point phonons, permittivity and Born charges with their ground state (6 atoms, 243 k-points, further k-points of its own for the field's response): 49 s on 16 vCPUs (AMD EPYC).", "pydefect, finite-size charge corrections, 36 runs: 2 to 4 s each on 4 vCPUs, summing to 80 s.", "Our DFT code, HSE06 single point of the perfect supercell for the step to the valence-band top (54 atoms, 1 k-point): 38 s on 16 vCPUs (Intel Xeon).", "Our DFT code, HSE06 single point with band edges for the step to the valence-band top (6 atoms, 108 k-points): 25 s on 16 vCPUs (Intel Xeon).", "Its runs, timed or not, include those on the perfect crystal, and the semilocal search for the defect's structures."]}}